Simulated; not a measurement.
{"formula": "HgSe", "space_group": "F-43m", "property": "relaxed structure and ground state", "method": {"name": "rVV10", "program": "VASP 6.6.1", "in_general": "The crystal is relaxed with density functional theory in VASP, a plane-wave PAW code, using rVV10, a nonlocal van der Waals functional, with spin. DFT starts from a learned potential's guess (PET-MAD or PET-OMat) where that lies near the starting structure, and from the starting structure too where the guess goes far. A few collinear magnetic orders are tried wherever a moment survives, and the relaxation keeps the starting symmetry unless such an order lowers it. All this is at 0 K, for perfectly ordered crystals, without zero-point energy, spin–orbit coupling or a Hubbard U. VASP gives the energies, forces and stresses, and our own optimiser moves the atoms and the cell, with the stress corrected for the finite cutoff."}, "values": {"volume_Å3_per_atom": 31.13, "density_g_per_cm3": 7.46, "formation_energy_eV_per_atom": -0.112, "band_gap_eV": 0.0, "magnetic_order": "none"}, "structure": {"cell": {"a": 6.292}, "sites": [["Hg", "4a", 0, 0, 0], ["Se", "4c", 0.25, 0.25, 0.25]], "relaxed_in": "rVV10", "starting_structure": "a measured one from the Crystallography Open Database", "before_relaxation": {"space_group": "F-43m", "cell": {"a": 6.072}, "sites": [["Hg", "4a", 0, 0, 0], ["Se", "4c", 0.25, 0.25, 0.25]]}}, "measured": ["Measured at an unlisted temperature: a = 6.084 Å (Earley, American Mineralogist 35, 337, 1950; COD 9000047). The relaxed volume is 10.6% larger.", "The calculation began from the structure of COD 1538962 (Inorganic Materials (USSR) 25, 198, 1989)."], "notes_on_the_results": {"notes": ["Relaxed HgSe: space group F-43m, 2 atoms in the primitive cell, 31.13 Å³ per atom, 7.46 g/cm³", "Neighbours: Hg has 4 Se at 2.72 Å [HgSe₄ tetrahedron]. Se has 4 Hg at 2.72 Å.", "Formation energy: −0.112 eV per atom, from bcc Hg (space group Im-3m; rVV10 puts this form 18 meV per atom lower than α-Hg) and trigonal Se (space group P3_121).", "Magnetism: no moments. No lower state came from starting with parallel spins.", "Band gap (rVV10): none, or under 0.05 eV, as the valence and conduction bands touch or nearly do. The density of states at the Fermi level, averaged over about 0.1 eV, is under 0.02 per eV per atom."]}, "run_times": {"this_calculation": ["VASP, rVV10 single point, 3 runs (2 atoms, light settings): from 10 s (4×4×4 k-mesh, spin-polarised) to 17 s (9×9×9 k-mesh, spin-polarised) on 16 vCPUs (AMD EPYC), summing to 40 s.", "The learned potential PET-OMat, finite-difference Hessian to precondition DFT's relaxation, 2 runs (2 atoms): 7 to 12 s each on 4 vCPUs (AMD EPYC).", "VASP, rVV10 relaxation, 2 runs (2 atoms, 3 steps): 41 s (12×12×12 k-mesh) and 42 s (9×9×9 k-mesh) on 16 vCPUs (AMD EPYC).", "VASP, rVV10 single point with band energies (2 atoms, 9×9×9 k-mesh, bands at 256 k-points): 27 s on 16 vCPUs (AMD EPYC).", "Together these used 41 vCPU-minutes."]}}